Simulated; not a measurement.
{"formula": "CaNi12B6", "space_group": "R-3m", "property": "surface energy and work function", "of": {"face": "(1 1 -2 0)", "terminations": ["3 Ni, with 2 Ni at 0.48 Å beneath it as cut", "CaNi2B2, with 3 Ni at 1.26 Å beneath it as cut"]}, "method": {"name": "r²SCAN on a slab", "program": "dft", "known_error": "In our r²SCAN tests, work functions were 0.2 eV too low on average and up to 0.7 (37 faces of 16 crystals), and five elements' mean surface energies within 21% of measurement; compounds' are untested."}, "notes": ["The slab has no spin, so any moment that Ni would take up at the face is left out.", "The surface stress is rough: in our test on one face of a metal, it went from 0.8 to 1.9 N/m with the mesh and the thickness.", "The cut breaks 27.5 Ni–Ni (2.44 to 2.54 Å), 20.0 Ca–Ni (3.06 to 3.23 Å), 20.0 Ni–B (2.02 to 2.07 Å) and 5.0 Ca–B (3.13 Å) bonds per nm², for the two new faces together.", "The slab's two sides differ, so its energy and stress are their means, and any pair of numbers is in the order of the terminations.", "The slab is bare and stoichiometric. A learned potential (PET-OMat) chose its cut and starting positions, from which r²SCAN relaxed it, with its middle held. A reconstruction may have been missed, and no other thickness was tried."], "values": {"mean_surface_energy_J_per_m2": 2.34, "work_function_eV": [4.81, 4.05], "mean_tensile_surface_stress_averaged_over_directions_N_per_m": 1.9, "outer_atoms_move_out_from_slab_middle_A": [{"Ni": -0.13}, {"B": -0.11, "Ni": -0.09, "Ca": -0.14}]}, "structure": {"cell": {"a": 9.448, "c": 7.328}, "sites": [["Ca", "3a", 0, 0, 0], ["Ni", "18g", 0.3689, 0, 0.5], ["Ni", "18h", 0.0897, 0.9103, 0.367], ["B", "18h", 0.1433, 0.8567, 0.6217]], "relaxed_in": "r²SCAN", "starting_structure": "a measured one from the Crystallography Open Database", "slab": {"atoms": 57, "thickness_A": 14.2, "surface_cell": {"a": 5.98, "b": 7.33, "gamma": 65.9}}}, "ground_state": {"method": "r²SCAN", "program": "dft", "energy_above_hull_meV_per_atom": 0, "magnetic_order": "none"}, "run_times": {"this_property": ["The learned potential PET-OMat, first guess at the structure, which DFT may not use (19 atoms): 11 s on 4 vCPUs (AMD EPYC).", "The learned potential PET-OMat, screening and relaxations of candidate slabs, 4 runs: from 37 s (at most 112 atoms, 1 face) to 4.4 min (at most 112 atoms, 10 faces) on 16 vCPUs, summing to 9.6 min.", "r²SCAN relaxation in a fixed cell, 4 runs (cell with vacuum): from 33 s (38 atoms, 49 k-points, 4 steps) to 85 s (57 atoms, 35 k-points, 5 steps) on 16 vCPUs (AMD EPYC), summing to 4.4 min.", "r²SCAN single point, 8 runs: from 49 s (19 atoms, 1,200 k-points) to 2.5 min (57 atoms, 80 k-points, cell with vacuum) on 16 vCPUs (AMD EPYC), summing to 12 min.", "Together these used 6.8 vCPU-hours.", "These runs were for 4 cuts of its faces together."]}}